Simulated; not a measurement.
{"formula": "BiTaW2O10", "space_group": "Amm2", "property": "relaxed structure and formation energy", "method": {"name": "r²SCAN", "program": "dft", "known_error": "On oxides and halides in our tests, it missed measured formation enthalpies by 0.07 eV per atom and volumes by 1% on average. Its competing phases and elements may have used any of our builds. Put on one zero, their energies agreed within 0.13 meV per atom in nine of ten, but about one magnetic run in fifty ended in another state."}, "notes": ["A learned potential took the relaxation's first steps, and DFT finished it. No distortion of lower symmetry was looked for, except any that an order of spins or orbitals brings, so the crystal may be unstable against one.", "The values with spin–orbit coupling rest on a further run, with no atom moved. All the others leave it out. In our tests on four compounds of Pb, formation energies lay 0.12 eV per atom below measured enthalpies on average without the coupling, and 0.03 below with it.", "The hull is built from a list of measured and predicted phases of these elements, in the same method. Most of those were relaxed by a learned potential and then loosely by DFT, which in a few left the potential's cell as it was.", "In our tests the cohesive energies of 22 transition metals missed by 0.4 eV per atom on average, and a compound carries its elements' errors in proportion.", "Without spin–orbit coupling, which lowers free atoms of Tl, Pb, Bi and Po, the cohesive energy is too high.", "A label such as O1 counts that element's sites, in the structure's order.", "Our list of phases has no other structure of this formula, so none was compared.", "The relaxed crystal is itself among the listed phases, one from the Materials Project.", "The gap in r²SCAN is typically 20 to 30% too narrow, by our tests."], "structure": {"cell": {"a": 3.77, "b": 12.885, "c": 7.786}, "sites": [["Bi", "2a", 0, 0, 0], ["Ta", "2a", 0, 0, 0.4768], ["W", "4d", 0, 0.2454, 0.7435], ["O", "2b", 0.5, 0, 0.4343], ["O", "2b", 0.5, 0, 0.8745], ["O", "4d", 0, 0.1128, 0.2775], ["O", "4d", 0, 0.1126, 0.636], ["O", "4d", 0, 0.2017, 0.9607], ["O", "4e", 0.5, 0.2521, 0.2127]], "relaxed_in": "r²SCAN", "before_relaxation": {"source": "a calculated one from the Alexandria database", "space_group": "Amm2", "cell": {"a": 3.861, "b": 13.18, "c": 7.666}, "sites": [["Bi", "2a", 0, 0, 0], ["Ta", "2a", 0, 0, 0.4766], ["W", "4d", 0, 0.2488, 0.728], ["O", "2b", 0.5, 0, 0.4477], ["O", "2b", 0.5, 0, 0.8794], ["O", "4d", 0, 0.1088, 0.2759], ["O", "4d", 0, 0.1119, 0.642], ["O", "4d", 0, 0.2074, 0.9649], ["O", "4e", 0.5, 0.2496, 0.2149]]}}, "values": {"formation_energy_eV_per_atom": -2.26, "energy_above_hull_meV_per_atom": 101, "cohesive_energy_eV_per_atom": 6.16, "band_gap_eV": 1.2, "gap_is_direct": false, "least_direct_gap_eV": 1.57, "density_g_per_cm3": 8.06, "volume_Å3_per_atom": 13.51, "magnetic_order": "none", "formation_energy_with_spin_orbit_eV_per_atom": -2.22, "band_gap_with_spin_orbit_eV": 1.24, "least_direct_gap_with_spin_orbit_eV": 1.63, "dimensions_of_bonding": 3, "is_polar": true, "nearest_neighbours_Å": {"W–O": 1.78, "Ta–O": 1.91, "Bi–O": 2.12}, "neighbours": {"Bi": "6 O (2 at 2.12, 2 at 2.60 and 2 at 2.62 Å, the nearest two 125° apart)", "Ta": "6 O (4 at 1.91 and 2 at 2.13 Å) [TaO₆ octahedron, uneven bonds, angles 83 to 99°]", "W": "6 O (5 at 1.78 to 1.91 and 1 at 2.30 Å) [WO₆ octahedron, uneven bonds, angles 81 to 100°]", "O1": "2 Ta at 1.91 Å (160° apart)", "O2": "2 Bi at 2.12 Å (125° apart)", "O3": "1 W at 1.85 Å, 1 Ta at 2.13 Å (W–O–Ta 141°) and 1 Bi at 2.60 Å", "O4": "1 W at 1.91 Å and 1 Ta at 1.91 Å (W–O–Ta 166°)", "O5": "2 W at 1.78 and 2.30 Å (144° apart) and 1 Bi at 2.62 Å", "O6": "2 W at 1.90 Å (165° apart)"}, "shortest_distances_of_other_pairs_Å": {"Bi–Ta": 3.71, "Bi–W": 3.74, "Ta–W": 3.75, "Bi–Bi": 3.77, "Ta–Ta": 3.77, "W–W": 3.77}, "lowest_mixture_of_other_formulas": [{"formula": "Bi2W2O9", "space_group": "Pbcn", "share_of_atoms": 0.398, "formation_energy_eV_per_atom": -1.993, "structure_is_from": "the Materials Project"}, {"formula": "WO3", "space_group": "Pbcn", "share_of_atoms": 0.327, "formation_energy_eV_per_atom": -2.313, "structure_is_from": "the Materials Project"}, {"formula": "BiTa7O19", "space_group": "P-6c2", "share_of_atoms": 0.276, "formation_energy_eV_per_atom": -2.953, "structure_is_from": "the Materials Project"}], "energy_above_that_mixture_meV_per_atom": 101}, "measured": ["Measured on BiTaW2O10 (P-62m): density 8300 kg/m³.", "Measured on BiTaW2O10 (P-62m): density 8.3 g/cm³."], "notes_on_the_results": {"notes": ["Through its 6 O, Bi shares edges with 1 Ta and 2 W, and corners with 2 Bi (Bi–O–Bi 125°) and 2 W. Through its 6 O, Ta shares an edge with 1 Bi, and corners with 2 Ta (Ta–O–Ta 160°) and 4 W. Through its 6 O, W shares an edge with 1 Bi, and corners with 1 Bi, 2 Ta and 4 W (W–O–W 144 to 165°).", "The formation energy is relative to rhombohedral Bi, bcc Ta, bcc W and O₂ molecules.", "No moments survive from a start with parallel spins.", "The band gap is indirect, from a point near k = (0.25, 1, 0) to Γ. The least direct gap lies at Γ. Here k is in the reciprocal axes of the conventional cell."]}, "run_times": {"relaxation_and_ground_state": ["The learned potential PET-MAD, first guess at the structure, which DFT may not use (14 atoms): 15 s on 4 vCPUs (AMD EPYC).", "r²SCAN single point, 2 runs (14 atoms): 8 s (32 k-points) and 18 s (54 k-points, spin-polarised) on 4 vCPUs (AMD EPYC).", "r²SCAN relaxation, 2 runs (14 atoms, 54 k-points): 20 s (5 steps) and 28 s (7 steps) on 4 vCPUs (AMD EPYC).", "r²SCAN relaxation (14 atoms, 224 k-points, 2 steps): 11 s on 16 vCPUs (AMD EPYC).", "r²SCAN single point with band energies, 2 runs (14 atoms, 54 k-points): 16 s (bands at 18 k-points) and 19 s (bands at 76 k-points) on 4 vCPUs (AMD EPYC).", "r²SCAN+SOC single point with band energies (14 atoms, 32 k-points, bands at 12 k-points): 10 s on 16 vCPUs (AMD EPYC).", "Together these used 14 vCPU-minutes."]}}